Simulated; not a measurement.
{"formula": "Ag4CdSi2S7", "space_group": "Cc", "property": "refractive index and optical absorption", "method": {"name": "r²SCAN by independent particles, moved to HSE06's gap, without excitons, local fields, phonons or spin–orbit coupling", "program": "dft", "known_error": "In our tests on 54 crystals with direct gaps over 1.2 eV, it missed the refractive index measured below the gap by 3% on average, while Abbe numbers were about a quarter too high, and absorption near the edge was often only half the measured."}, "notes": ["The onsets share the error of HSE06's gap. In our tests on 80 compounds of Cu or Ag, HSE06 missed the measured gap by 0.35 eV on average, and was usually too narrow.", "The remaining notes are on the crystal's structure and ground state.", "r²SCAN puts Cu's and Ag's filled d levels too high, so such a compound's gap is typically 0.6 to 1.1 eV too narrow, and can close."], "structure": {"cell": {"a": 17.219, "b": 6.712, "c": 10.566, "beta": 93.35}, "sites": [["Ag", "4a", 0, 0.1034, 0], ["Ag", "4a", 0.0675, 0.2875, 0.3618], ["Ag", "4a", 0.219, 0.3033, 0.077], ["Ag", "4a", 0.2705, 0.1688, 0.46], ["Cd", "4a", 0.426, 0.1659, 0.1719], ["Si", "4a", 0.1362, 0.1856, 0.7157], ["Si", "4a", 0.3457, 0.3276, 0.7883], ["S", "4a", 0.0475, 0.3237, 0.8185], ["S", "4a", 0.1088, 0.1121, 0.1717], ["S", "4a", 0.1591, 0.3472, 0.5535], ["S", "4a", 0.2416, 0.1769, 0.8528], ["S", "4a", 0.3173, 0.3661, 0.2633], ["S", "4a", 0.3861, 0.1952, 0.6218], ["S", "4a", 0.4312, 0.2795, 0.9381]], "relaxed_in": "r²SCAN", "starting_structure": "a guess, made by putting other elements into another crystal's structure, and relaxing or resizing it with learned potentials"}, "values": {"refractive_index_at_long_wavelengths": 2.39, "electronic_permittivity": 5.73, "refractive_index_at_589_nm": 2.53, "refractive_index_at_589_nm_by_polarisation": {"along b": 2.5, "at 30° from a": 2.51, "at 33° from c": 2.58}, "birefringence_at_long_wavelengths": 0.06, "birefringence_at_589_nm": 0.079, "abbe_number": null, "onset_of_direct_absorption_at_1_per_μm_eV": 2.77, "onset_above_band_gap_eV": 0.39, "onset_of_direct_absorption_at_10_per_μm_eV": 3.66, "direct_absorption_at_589_nm_per_μm": 0, "efficiency_of_an_ideal_solar_cell_0.5_μm_thick_by_direct_absorption_percent": 6.5}, "ground_state": {"method": "r²SCAN", "program": "dft", "energy_above_hull_meV_per_atom": 5, "magnetic_order": "none"}, "notes_on_the_results": {"notes": ["Every transition is moved up by 0.68 eV, which makes the least direct gap 2.69 eV, as in HSE06. The band gap in HSE06 is 2.38 eV, and without phonons nothing is absorbed between the two.", "The transition across r²SCAN's least direct gap, at Γ, is allowed: its Kane energy 2|p|²/m is 1.81 eV, as a mean over polarisations. That is summed over the 2 transitions within about 0.03 eV of the lowest. Another strong transition lies only 0.07 eV higher, and isn't counted.", "Some polarisation reaches 1 per μm at 2.70 eV, and at 2.87 eV all of them do, a spread of 0.16 eV. The first polarisation lies nearly perpendicular to the bc plane and the last at 12° from c, 84° apart.", "Up to 10 eV, the mean ε₂, smoothed, has a peak of 7.2 at 6.7 eV.", "The mean index rises by 0.1309 from 656 to 486 nm, for an Abbe number of 11.7, which doesn't count, since the crystal absorbs at or near those wavelengths.", "Sunlight (AM1.5G) offers 7.7 mA/cm² above the band gap of 2.38 eV, of which a film 500 nm thick on a mirror, with no reflection at its front, absorbs 3.4 by direct transitions. With only the radiative loss of a perfect absorber with that gap, a film's efficiency would be 6.5%. With so indirect a gap a real film also absorbs with a phonon's help, as silicon does, and could be far more efficient."]}, "run_times": {"this_property": ["HSE06 single point with band energies (28 atoms, 30 k-points, bands at 2 k-points): 82 s on 32 vCPUs (AMD EPYC).", "r²SCAN single point with independent-particle optics, 2 runs (28 atoms, 30 k-points): 25 s (1 k-point for the optics, 46 empty bands) and 6.1 min (115 empty bands) on 16 vCPUs (AMD EPYC).", "Together these used 2.5 vCPU-hours."]}}